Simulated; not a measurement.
{"series": "On fluorides and fluorinated surfaces, B(NMe₂)₃ hands one NMe₂ to a metal atom, and leaves with one of the surface's halogen atoms", "what_changes": "the surface", "about": "These values are gathered from the members' own records, and the series may have further members that aren't given here. A pair of members is compared in the methods that have both. The methods disagree on it if two put it in opposite orders, each by more than any stated margin, and it's otherwise too close to tell if one is within that margin. Signs are counted likewise. A percentage is null where the mean size is within the margin. Agreement between methods doesn't show that they're right.", "quantities": [{"quantity": "the barrier from the lowest earlier minimum on the surface to the saddle, in eV", "methods_and_checks": ["A model of a step in thermal atomic layer etching. Materials and reagents are varied systematically, so this pair needn't be a known or workable etch. A star marks what is bound to the surface. Each gas is the one written molecule, though some would condense or form dimers, as those of Al and Ga do strongly. Plane-wave PAW DFT on slabs in the DFT code, with no zero-point terms. A learned potential proposed the structures, r²SCAN+rVV10 converged them, and any other method is a single point on those. This sort missed our check against the temperatures at which chlorosilanes begin to exchange Cl for F on fluoride powders, which tests only an order. Over 14 cases, the path's highest point over the free reagent in r²SCAN+rVV10 put 16 of 22 like pairs (73%) in the measured order, where the mark was 75% and chance gives 50%. No other reagent or sort of surface was tested. Si(CH₃)₄, which doesn't react, lay above SiCl₄ on 5 of the 5 fluorides that have both values, where the mark was 5 of 6. No single step's measured barrier was found. RPBE has no dispersion term, so can put a state that dispersion binds, as it does a large adsorbed molecule, far too high. The methods' agreement is therefore also counted without it. A search with twice the effort and another seed led DFT to a highest saddle or a product over 0.1 eV lower in 8 of 28 repeated cases (by up to 1.19 eV), and to another sort of outcome in 3. On bare oxides alone, it found a lower one in 4 of 7. "], "members": [{"member": "LaF₃(0001)", "note": "F* + B(NMe₂)₃ → NMe₂* + BF(NMe₂)₂. NMe₂ is dimethylamide. B goes to a bridging F of the same La atom. In r²SCAN+rVV10 this path's own products lie 0.3 eV above the saddle. No path was converged up to one of its minima, so a higher saddle may lie there. In r²SCAN+rVV10 another proposed path, which wasn't followed, has a saddle 1.0 eV lower. Its own record lists a doubt.", "r²SCAN+rVV10": 1.73, "HSE06-D3(BJ)": 1.82, "rev-vdW-DF2": 1.72, "RPBE": 2.05, "ωB97M-V": 1.76}, {"member": "LiF(100)", "note": "F* + B(NMe₂)₃ → NMe₂* + BF(NMe₂)₂. NMe₂ is dimethylamide. B goes to a bridging F of the same Li atom. A learned potential found a lower route with no saddle. The path also pulls the metal atom from its site. In r²SCAN+rVV10 this path's own products lie 0.8 eV above the saddle. Its own record lists a doubt. Its saddle is very loose, or another motion's.", "r²SCAN+rVV10": 2.92, "HSE06-D3(BJ)": 2.98, "rev-vdW-DF2": 2.83, "RPBE": 2.94, "ωB97M-V": 2.94}, {"member": "fluorinated wurtzite ZnO(10-10), with 11.9 F per nm²", "note": "F* + B(NMe₂)₃ → NMe₂* + BF(NMe₂)₂. NMe₂ is dimethylamide. B goes to a bridging F of the same Zn atom. In r²SCAN+rVV10 this path's own products lie 0.1 eV above the saddle. It's on the prepared surface, which can rebuild to a lower form. The gap all but closes on the way. HSE06-D3(BJ) is less sure here. Its own record lists a doubt.", "r²SCAN+rVV10": 0.91, "HSE06-D3(BJ)": 0.95, "rev-vdW-DF2": 1.13, "RPBE": 1.76}, {"member": "fluorinated β-Ga₂O₃(010), with 11.6 F per nm²", "note": "F* + B(NMe₂)₃ → NMe₂* + BF(NMe₂)₂. NMe₂ is dimethylamide. B goes to a terminal F that isn't bonded to that Ga atom. The B–F bond forms before the path's start. A rough scan in DFT drew that bond out to 2.55 Å, where the N was still on the Ga, and the energy had reached the saddle's and was still rising. So the way into that adduct is unknown. In r²SCAN+rVV10 this path's own products lie 0.2 eV above the saddle. No path was converged up to one of its minima, so a higher saddle may lie there. It's on the prepared surface, which can rebuild to a lower form. Its own record lists a doubt.", "r²SCAN+rVV10": 0.65, "HSE06-D3(BJ)": 0.73, "rev-vdW-DF2": 0.64, "RPBE": 0.74}], "agreement": {"margin": 0.03, "all methods but RPBE": {"on_each_member's_sign": {"agree": 4, "disagree": 0}, "on_each_pair's_order": {"agree": 6, "disagree": 0}}, "all methods": {"on_each_member's_sign": {"agree": 4, "disagree": 0}, "on_each_pair's_order": {"agree": 6, "disagree": 0}}, "HSE06-D3(BJ) against r²SCAN+rVV10": {"on_each_member's_sign": {"agree": 4, "disagree": 0}, "on_each_pair's_order": {"agree": 6, "disagree": 0}, "mean_difference": 0.0675, "mean_absolute_difference_as_percent_of_the_mean_size": 4.3, "mean_absolute_difference_in_changes_between_members_as_percent_of_their_mean_size": 2.2}, "rev-vdW-DF2 against r²SCAN+rVV10": {"on_each_member's_sign": {"agree": 4, "disagree": 0}, "on_each_pair's_order": {"agree": 6, "disagree": 0}, "mean_difference": 0.0275, "mean_absolute_difference_as_percent_of_the_mean_size": 5.3, "mean_absolute_difference_in_changes_between_members_as_percent_of_their_mean_size": 12.2}, "ωB97M-V against r²SCAN+rVV10": {"on_each_member's_sign": {"agree": 2, "disagree": 0}, "on_each_pair's_order": {"agree": 1, "disagree": 0}, "mean_difference": 0.025, "mean_absolute_difference_as_percent_of_the_mean_size": 1.1, "mean_absolute_difference_in_changes_between_members_as_percent_of_their_mean_size": 0.8}, "RPBE against r²SCAN+rVV10": {"on_each_member's_sign": {"agree": 4, "disagree": 0}, "on_each_pair's_order": {"agree": 6, "disagree": 0}, "mean_difference": 0.32, "mean_absolute_difference_as_percent_of_the_mean_size": 20.6, "mean_absolute_difference_in_changes_between_members_as_percent_of_their_mean_size": 35.6}}}, {"quantity": "the largest rise on the whole way from the reactants to the products, any desorption included, in eV", "methods_and_checks": ["A model of a step in thermal atomic layer etching. Materials and reagents are varied systematically, so this pair needn't be a known or workable etch. A star marks what is bound to the surface. Each gas is the one written molecule, though some would condense or form dimers, as those of Al and Ga do strongly. Plane-wave PAW DFT on slabs in the DFT code, with no zero-point terms. A learned potential proposed the structures, r²SCAN+rVV10 converged them, and any other method is a single point on those. This sort missed our check against the temperatures at which chlorosilanes begin to exchange Cl for F on fluoride powders, which tests only an order. Over 14 cases, the path's highest point over the free reagent in r²SCAN+rVV10 put 16 of 22 like pairs (73%) in the measured order, where the mark was 75% and chance gives 50%. No other reagent or sort of surface was tested. Si(CH₃)₄, which doesn't react, lay above SiCl₄ on 5 of the 5 fluorides that have both values, where the mark was 5 of 6. No single step's measured barrier was found. RPBE has no dispersion term, so can put a state that dispersion binds, as it does a large adsorbed molecule, far too high. The methods' agreement is therefore also counted without it. A search with twice the effort and another seed led DFT to a highest saddle or a product over 0.1 eV lower in 8 of 28 repeated cases (by up to 1.19 eV), and to another sort of outcome in 3. On bare oxides alone, it found a lower one in 4 of 7. "], "members": [{"member": "LaF₃(0001)", "note": "F* + B(NMe₂)₃ → NMe₂* + BF(NMe₂)₂. NMe₂ is dimethylamide. B goes to a bridging F of the same La atom. In r²SCAN+rVV10 this path's own products lie 0.3 eV above the saddle. No path was converged up to one of its minima, so a higher saddle may lie there. In r²SCAN+rVV10 another proposed path, which wasn't followed, has a saddle 1.0 eV lower. Its own record lists a doubt.", "r²SCAN+rVV10": 2.02, "HSE06-D3(BJ)": 2.07, "rev-vdW-DF2": 1.86, "RPBE": 2.67, "ωB97M-V": 2.07}, {"member": "LiF(100)", "note": "F* + B(NMe₂)₃ → NMe₂* + BF(NMe₂)₂. NMe₂ is dimethylamide. B goes to a bridging F of the same Li atom. A learned potential found a lower route with no saddle. The path also pulls the metal atom from its site. In r²SCAN+rVV10 this path's own products lie 0.8 eV above the saddle. Its path ends far above the lowest product."}, {"member": "fluorinated wurtzite ZnO(10-10), with 11.9 F per nm²", "note": "F* + B(NMe₂)₃ → NMe₂* + BF(NMe₂)₂. NMe₂ is dimethylamide. B goes to a bridging F of the same Zn atom. In r²SCAN+rVV10 this path's own products lie 0.1 eV above the saddle. It's on the prepared surface, which can rebuild to a lower form. The gap all but closes on the way. Its path ends far above the lowest product."}, {"member": "fluorinated β-Ga₂O₃(010), with 11.6 F per nm²", "note": "F* + B(NMe₂)₃ → NMe₂* + BF(NMe₂)₂. NMe₂ is dimethylamide. B goes to a terminal F that isn't bonded to that Ga atom. The B–F bond forms before the path's start. A rough scan in DFT drew that bond out to 2.55 Å, where the N was still on the Ga, and the energy had reached the saddle's and was still rising. So the way into that adduct is unknown. In r²SCAN+rVV10 this path's own products lie 0.2 eV above the saddle. No path was converged up to one of its minima, so a higher saddle may lie there. It's on the prepared surface, which can rebuild to a lower form. In r²SCAN+rVV10 it is the leaving molecule's desorption (with any later settling of the surface), after the exchange, from the most strongly bound state that a separate search found, into which no path was calculated. Along the path alone it's 0.87 eV. Its own record lists a doubt. ", "HSE06-D3(BJ)": 0.95, "rev-vdW-DF2": 0.82, "RPBE": 1.4}]}, {"quantity": "the saddle's energy from the gas, in eV", "methods_and_checks": ["A model of a step in thermal atomic layer etching. Materials and reagents are varied systematically, so this pair needn't be a known or workable etch. A star marks what is bound to the surface. Each gas is the one written molecule, though some would condense or form dimers, as those of Al and Ga do strongly. Plane-wave PAW DFT on slabs in the DFT code, with no zero-point terms. A learned potential proposed the structures, r²SCAN+rVV10 converged them, and any other method is a single point on those. This sort missed our check against the temperatures at which chlorosilanes begin to exchange Cl for F on fluoride powders, which tests only an order. Over 14 cases, the path's highest point over the free reagent in r²SCAN+rVV10 put 16 of 22 like pairs (73%) in the measured order, where the mark was 75% and chance gives 50%. No other reagent or sort of surface was tested. Si(CH₃)₄, which doesn't react, lay above SiCl₄ on 5 of the 5 fluorides that have both values, where the mark was 5 of 6. No single step's measured barrier was found. RPBE has no dispersion term, so can put a state that dispersion binds, as it does a large adsorbed molecule, far too high. The methods' agreement is therefore also counted without it. A search with twice the effort and another seed led DFT to a highest saddle or a product over 0.1 eV lower in 8 of 28 repeated cases (by up to 1.19 eV), and to another sort of outcome in 3. On bare oxides alone, it found a lower one in 4 of 7. "], "members": [{"member": "LaF₃(0001)", "note": "F* + B(NMe₂)₃ → NMe₂* + BF(NMe₂)₂. NMe₂ is dimethylamide. B goes to a bridging F of the same La atom. In r²SCAN+rVV10 this path's own products lie 0.3 eV above the saddle. No path was converged up to one of its minima, so a higher saddle may lie there. In r²SCAN+rVV10 another proposed path, which wasn't followed, has a saddle 1.0 eV lower. Its own record lists a doubt.", "r²SCAN+rVV10": 0.89, "HSE06-D3(BJ)": 0.85, "rev-vdW-DF2": 1.08, "RPBE": 2.67, "ωB97M-V": 0.88}, {"member": "LiF(100)", "note": "F* + B(NMe₂)₃ → NMe₂* + BF(NMe₂)₂. NMe₂ is dimethylamide. B goes to a bridging F of the same Li atom. A learned potential found a lower route with no saddle. The path also pulls the metal atom from its site. In r²SCAN+rVV10 this path's own products lie 0.8 eV above the saddle. Its own record lists a doubt. Its saddle is very loose, or another motion's.", "r²SCAN+rVV10": 2.37, "HSE06-D3(BJ)": 2.15, "rev-vdW-DF2": 2.4, "RPBE": 3.35, "ωB97M-V": 2.4}, {"member": "fluorinated wurtzite ZnO(10-10), with 11.9 F per nm²", "note": "F* + B(NMe₂)₃ → NMe₂* + BF(NMe₂)₂. NMe₂ is dimethylamide. B goes to a bridging F of the same Zn atom. In r²SCAN+rVV10 this path's own products lie 0.1 eV above the saddle. It's on the prepared surface, which can rebuild to a lower form. The gap all but closes on the way. Its own record lists a doubt.", "r²SCAN+rVV10": -0.04, "HSE06-D3(BJ)": 0.32, "rev-vdW-DF2": 0.21, "RPBE": 2.01}, {"member": "fluorinated β-Ga₂O₃(010), with 11.6 F per nm²", "note": "F* + B(NMe₂)₃ → NMe₂* + BF(NMe₂)₂. NMe₂ is dimethylamide. B goes to a terminal F that isn't bonded to that Ga atom. The B–F bond forms before the path's start. A rough scan in DFT drew that bond out to 2.55 Å, where the N was still on the Ga, and the energy had reached the saddle's and was still rising. So the way into that adduct is unknown. In r²SCAN+rVV10 this path's own products lie 0.2 eV above the saddle. No path was converged up to one of its minima, so a higher saddle may lie there. It's on the prepared surface, which can rebuild to a lower form. Its own record lists a doubt.", "r²SCAN+rVV10": -0.73, "HSE06-D3(BJ)": -0.49, "rev-vdW-DF2": -0.41, "RPBE": 1.4}], "agreement": {"margin": 0.03, "all methods but RPBE": {"on_each_member's_sign": {"agree": 3, "disagree": 1}, "on_each_pair's_order": {"agree": 6, "disagree": 0}}, "all methods": {"on_each_member's_sign": {"agree": 2, "disagree": 2}, "on_each_pair's_order": {"agree": 6, "disagree": 0}}, "HSE06-D3(BJ) against r²SCAN+rVV10": {"on_each_member's_sign": {"agree": 3, "disagree": 1}, "on_each_pair's_order": {"agree": 6, "disagree": 0}, "mean_difference": 0.085, "mean_absolute_difference_as_percent_of_the_mean_size": 21.3, "mean_absolute_difference_in_changes_between_members_as_percent_of_their_mean_size": 19.7}, "rev-vdW-DF2 against r²SCAN+rVV10": {"on_each_member's_sign": {"agree": 3, "disagree": 1}, "on_each_pair's_order": {"agree": 6, "disagree": 0}, "mean_difference": 0.197, "mean_absolute_difference_as_percent_of_the_mean_size": 19.6, "mean_absolute_difference_in_changes_between_members_as_percent_of_their_mean_size": 9.1}, "ωB97M-V against r²SCAN+rVV10": {"on_each_member's_sign": {"agree": 2, "disagree": 0}, "on_each_pair's_order": {"agree": 1, "disagree": 0}, "mean_difference": 0.01, "mean_absolute_difference_as_percent_of_the_mean_size": 1.2, "mean_absolute_difference_in_changes_between_members_as_percent_of_their_mean_size": 2.7}, "RPBE against r²SCAN+rVV10": {"on_each_member's_sign": {"agree": 2, "disagree": 2}, "on_each_pair's_order": {"agree": 6, "disagree": 0}, "mean_difference": 1.73, "mean_absolute_difference_as_percent_of_the_mean_size": 172.2, "mean_absolute_difference_in_changes_between_members_as_percent_of_their_mean_size": 36.4}}}, {"quantity": "the adsorption energy, in eV", "methods_and_checks": ["A model of a step in thermal atomic layer etching. Materials and reagents are varied systematically, so this pair needn't be a known or workable etch. A star marks what is bound to the surface. Each gas is the one written molecule, though some would condense or form dimers, as those of Al and Ga do strongly. Plane-wave PAW DFT on slabs in the DFT code, with no zero-point terms. A learned potential proposed the structures, r²SCAN+rVV10 converged them, and any other method is a single point on those. This sort missed our check against the temperatures at which chlorosilanes begin to exchange Cl for F on fluoride powders, which tests only an order. Over 14 cases, the path's highest point over the free reagent in r²SCAN+rVV10 put 16 of 22 like pairs (73%) in the measured order, where the mark was 75% and chance gives 50%. No other reagent or sort of surface was tested. Si(CH₃)₄, which doesn't react, lay above SiCl₄ on 5 of the 5 fluorides that have both values, where the mark was 5 of 6. No single step's measured barrier was found. RPBE has no dispersion term, so can put a state that dispersion binds, as it does a large adsorbed molecule, far too high. The methods' agreement is therefore also counted without it. A search with twice the effort and another seed led DFT to a highest saddle or a product over 0.1 eV lower in 8 of 28 repeated cases (by up to 1.19 eV), and to another sort of outcome in 3. On bare oxides alone, it found a lower one in 4 of 7. "], "members": [{"member": "LaF₃(0001)", "note": "F* + B(NMe₂)₃ → NMe₂* + BF(NMe₂)₂. NMe₂ is dimethylamide. Its own record lists a doubt.", "r²SCAN+rVV10": -0.84, "HSE06-D3(BJ)": -0.97, "rev-vdW-DF2": -0.64, "RPBE": 0.61, "ωB97M-V": -0.87}, {"member": "LiF(100)", "note": "F* + B(NMe₂)₃ → NMe₂* + BF(NMe₂)₂. NMe₂ is dimethylamide. Its own record lists a doubt.", "r²SCAN+rVV10": -0.55, "HSE06-D3(BJ)": -0.84, "rev-vdW-DF2": -0.43, "RPBE": 0.4, "ωB97M-V": -0.54}, {"member": "fluorinated wurtzite ZnO(10-10), with 11.9 F per nm²", "note": "F* + B(NMe₂)₃ → NMe₂* + BF(NMe₂)₂. NMe₂ is dimethylamide. It's on the prepared surface, which can rebuild to a lower form. The gap all but closes on the way. HSE06-D3(BJ) is less sure here. Its own record lists a doubt.", "r²SCAN+rVV10": -0.94, "HSE06-D3(BJ)": -0.63, "rev-vdW-DF2": -0.92, "RPBE": 0.25}, {"member": "fluorinated β-Ga₂O₃(010), with 11.6 F per nm²", "note": "F* + B(NMe₂)₃ → NMe₂* + BF(NMe₂)₂. NMe₂ is dimethylamide. It's on the prepared surface, which can rebuild to a lower form. Its own record lists a doubt.", "r²SCAN+rVV10": -1.38, "HSE06-D3(BJ)": -1.22, "rev-vdW-DF2": -1.05, "RPBE": 0.65}], "agreement": {"margin": 0.03, "all methods but RPBE": {"on_each_member's_sign": {"agree": 4, "disagree": 0}, "on_each_pair's_order": {"agree": 4, "disagree": 2}}, "all methods": {"on_each_member's_sign": {"agree": 0, "disagree": 4}, "on_each_pair's_order": {"agree": 0, "disagree": 6}}, "HSE06-D3(BJ) against r²SCAN+rVV10": {"on_each_member's_sign": {"agree": 4, "disagree": 0}, "on_each_pair's_order": {"agree": 4, "disagree": 2}, "mean_difference": 0.0125, "mean_absolute_difference_as_percent_of_the_mean_size": 24.0, "mean_absolute_difference_in_changes_between_members_as_percent_of_their_mean_size": 80.7}, "rev-vdW-DF2 against r²SCAN+rVV10": {"on_each_member's_sign": {"agree": 4, "disagree": 0}, "on_each_pair's_order": {"agree": 6, "disagree": 0}, "mean_difference": 0.167, "mean_absolute_difference_as_percent_of_the_mean_size": 18.1, "mean_absolute_difference_in_changes_between_members_as_percent_of_their_mean_size": 39.0}, "ωB97M-V against r²SCAN+rVV10": {"on_each_member's_sign": {"agree": 2, "disagree": 0}, "on_each_pair's_order": {"agree": 1, "disagree": 0}, "mean_difference": -0.01, "mean_absolute_difference_as_percent_of_the_mean_size": 2.9, "mean_absolute_difference_in_changes_between_members_as_percent_of_their_mean_size": 13.8}, "RPBE against r²SCAN+rVV10": {"on_each_member's_sign": {"agree": 0, "disagree": 4}, "on_each_pair's_order": {"agree": 2, "disagree": 4}, "mean_difference": 1.41, "mean_absolute_difference_as_percent_of_the_mean_size": 151.5, "mean_absolute_difference_in_changes_between_members_as_percent_of_their_mean_size": 135.1}}}, {"quantity": "the reaction energy, in eV", "methods_and_checks": ["A model of a step in thermal atomic layer etching. Materials and reagents are varied systematically, so this pair needn't be a known or workable etch. A star marks what is bound to the surface. Each gas is the one written molecule, though some would condense or form dimers, as those of Al and Ga do strongly. Plane-wave PAW DFT on slabs in the DFT code, with no zero-point terms. A learned potential proposed the structures, r²SCAN+rVV10 converged them, and any other method is a single point on those. This sort missed our check against the temperatures at which chlorosilanes begin to exchange Cl for F on fluoride powders, which tests only an order. Over 14 cases, the path's highest point over the free reagent in r²SCAN+rVV10 put 16 of 22 like pairs (73%) in the measured order, where the mark was 75% and chance gives 50%. No other reagent or sort of surface was tested. Si(CH₃)₄, which doesn't react, lay above SiCl₄ on 5 of the 5 fluorides that have both values, where the mark was 5 of 6. No single step's measured barrier was found. RPBE has no dispersion term, so can put a state that dispersion binds, as it does a large adsorbed molecule, far too high. The methods' agreement is therefore also counted without it. A search with twice the effort and another seed led DFT to a highest saddle or a product over 0.1 eV lower in 8 of 28 repeated cases (by up to 1.19 eV), and to another sort of outcome in 3. On bare oxides alone, it found a lower one in 4 of 7. "], "members": [{"member": "LaF₃(0001)", "note": "F* + B(NMe₂)₃ → NMe₂* + BF(NMe₂)₂. NMe₂ is dimethylamide. The surface after is in the lowest form that was found with the ligand on that atom, and not the path's own. Its own record lists a doubt.", "r²SCAN+rVV10": 1.1, "RPBE": 1.35, "HSE06-D3(BJ)": 1.01, "ωB97M-V": 1.08}, {"member": "LiF(100)", "note": "F* + B(NMe₂)₃ → NMe₂* + BF(NMe₂)₂. NMe₂ is dimethylamide. The surface after is in the lowest form that was found with the ligand on that atom, and not the path's own. Its own record lists a doubt.", "r²SCAN+rVV10": 2.28, "rev-vdW-DF2": 2.28, "RPBE": 2.27, "HSE06-D3(BJ)": 2.12, "ωB97M-V": 2.26}, {"member": "fluorinated wurtzite ZnO(10-10), with 11.9 F per nm²", "note": "F* + B(NMe₂)₃ → NMe₂* + BF(NMe₂)₂. NMe₂ is dimethylamide. It's on the prepared surface, which can rebuild to a lower form. The gap all but closes on the way. The surface after is in the lowest form that was found with the ligand on that atom, and not the path's own. In that form, 1 of the surface's own O has changed site. That state's energy includes this, on which the methods can differ much. Its own record lists a doubt.", "r²SCAN+rVV10": -0.77, "rev-vdW-DF2": -0.63, "RPBE": -0.06, "HSE06-D3(BJ)": -0.61, "ωB97M-V": -0.79}, {"member": "fluorinated β-Ga₂O₃(010), with 11.6 F per nm²", "note": "F* + B(NMe₂)₃ → NMe₂* + BF(NMe₂)₂. NMe₂ is dimethylamide. It's on the prepared surface, which can rebuild to a lower form. The surface after is in the lowest form that was found with the ligand on that atom, and not the path's own. Its own record lists a doubt.", "r²SCAN+rVV10": -1.19, "rev-vdW-DF2": -1.18, "RPBE": -0.87, "HSE06-D3(BJ)": -1.23, "ωB97M-V": -1.22}]}]}